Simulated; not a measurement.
{"formula": "Sc3GaO6", "space_group": "R-3", "property": "elastic stiffness", "method": {"name": "r²SCAN, from the stresses under strains of about 1% with the atoms relaxed, at 0 K", "program": "dft", "known_error": "In our tests of r²SCAN on semiconductors and insulators without moments, the bulk modulus was typically 6% from the measured one (167 crystals), and the shear modulus 4%, mostly too high (57)."}, "notes": ["The constants are the independent ones, in Voigt's notation, with x along a and y in the plane of a and b.", "The first three moduli are a polycrystal's, as Hill's means of Reuss's and Voigt's bounds, and they give the sound speeds and the Debye temperature. The hydrostatic bulk modulus is a single crystal's, in the limit of zero pressure. The minimum conductivity is Cahill's estimate of what vibrations alone would carry in the same solid fully disordered, at high temperature, and isn't the crystal's.", "An elastically stable crystal can still have unstable vibrations.", "The remaining notes are on the crystal's structure and ground state.", "The gap in r²SCAN is typically 20 to 30% too narrow, by our tests."], "caution": "The crystal's structure or ground state is in some doubt; see the notes after the results.", "structure": {"cell": {"a": 8.772, "c": 10.228}, "sites": [["Sc", "18f", 0.0421, 0.2674, 0.2057], ["Ga", "3a", 0, 0, 0], ["Ga", "3b", 0, 0, 0.5], ["O", "18f", 0.0253, 0.2076, 0.4006], ["O", "18f", 0.0272, 0.1867, 0.8791]], "relaxed_in": "r²SCAN", "starting_structure": "a calculated one from the Alexandria database"}, "values": {"bulk_modulus_GPa": 190, "shear_modulus_GPa": 85.7, "young_modulus_GPa": 223, "poisson_ratio": 0.3, "elastically_stable": true, "elastic_constants_GPa": {"C11": 323, "C12": 118, "C13": 141, "C33": 264, "C44": 83.7, "C14": -8.6, "C15": 15.1}, "density_g_per_cm3": 4.39, "hydrostatic_bulk_modulus_GPa": 189, "bulk_modulus_bounds_GPa": [189, 190], "shear_modulus_bounds_GPa": [83.5, 87.9], "universal_anisotropy_index": 0.27, "bulk_over_shear_modulus": 2.21, "young_moduli_along_x_y_z_GPa": [235, 235, 173], "linear_compressibilities_along_x_y_z_per_TPa": [1.6, 1.6, 2.07], "longitudinal_sound_speed_km_per_s": 8.32, "transverse_sound_speed_km_per_s": 4.42, "mean_sound_speed_km_per_s": 4.94, "debye_temperature_K": 654, "minimum_lattice_thermal_conductivity_W_per_m_K": 1.9}, "ground_state": {"method": "r²SCAN", "program": "dft", "energy_above_hull_meV_per_atom": 11, "magnetic_order": "none"}, "notes_on_the_results": {"notes": ["The remaining notes are on the crystal's structure and ground state.", "Learned potentials relaxed some other structures of this formula and put them higher, and DFT didn't calculate them, so one may still be lower."]}, "run_times": {"this_property": ["r²SCAN relaxation in a fixed cell for the elastic constants, 4 runs (20 atoms, 81 k-points, 5 steps): 24 to 54 s each on 16 vCPUs, summing to 2.6 min."]}}